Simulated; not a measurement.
{"formula": "SrYCuTe3", "space_group": "Pnma", "property": "orbital make-up of the electronic states", "method": {"name": "r²SCAN+rVV10, with Löwdin's projections of the states", "program": "our DFT code", "known_error": "In our tests on 61 crystals, our DFT code and VASP agreed within 0.05 eV on a centre and 1 point on a share nine times in ten, but another choice of orbitals often changes a share by 10 to 60% of itself, and typically moves a centre by 0.1 eV, or by 0.3 for an early metal's d and 0.7 for a metal's p."}, "notes": ["Our DFT code projects the states on free atoms' orbitals, made orthogonal by Löwdin's method, and our own script averages over energy, so counts and shares are approximate.", "A shell's centre is the mean energy of the middle 80% of its filled states, over all its element's atoms, and its marks are the means around their 10% and 90% points. Its count includes its share of the bonds, so a formally empty shell has one too.", "Energies are from the valence-band top, and states are counted down to −12 eV, or −17 for Y 4d, Te 5s and Te 5p. A shell may have gaps between its marks, so its centre is a mean and needn't be a level. Weight in a distant band can pull a mark far out, and the centre too.", "The shares of the highest filled and the lowest empty state are means over any states that are degenerate with them. Those within 0.3 eV can differ, since a flatter band nearby can outweigh that state.", "The rest of the states lies in shells that aren't named, such as most elements' outer s, or in no orbital, as between the atoms. Most metals' empty p shells aren't projected on, so their neighbours' counts and shares take in part of that weight.", "The empty d shell of Sr is projected on for the shares, and not for the counts.", "The d shells of Sr and Y are wide enough to take in part of the neighbours' states, so their weight in the filled states can be too high.", "These states are calculated without spin–orbit coupling, which would split Te 5p.", "The remaining notes are on the crystal's structure and ground state.", "r²SCAN+rVV10 puts Cu's and Ag's filled d levels too high, so such a compound's gap is typically 0.6 to 1.1 eV too narrow, and can close.", "With spin–orbit coupling a gap in r²SCAN+rVV10 is usually too narrow, so it needn't be nearer the real one than the gap without."], "caution": "The crystal's structure or ground state is in some doubt; see the notes after the results.", "values": {"filled_shells": {"Y 4d": {"electrons_per_atom": 2.0, "centre_eV": null, "lower_mark_eV": null, "upper_mark_eV": -1.1}, "Cu 3d": {"electrons_per_atom": 9.8, "centre_eV": -2.23, "lower_mark_eV": -3.3, "upper_mark_eV": -1.1}, "Te 5s": {"electrons_per_atom": 1.8, "centre_eV": -11.09, "lower_mark_eV": -11.6, "upper_mark_eV": -9.5}, "Te 5p": {"electrons_per_atom": 4.9, "centre_eV": -2.66, "lower_mark_eV": -4.3, "upper_mark_eV": -0.9}}, "shares_within_0.3_eV_of_the_valence_band_top_percent": {"Te 5p": 70, "Cu 3d": 23, "Y 4d": 3, "Sr 4d": 2, "the rest": 2}, "shares_within_0.3_eV_of_the_conduction_band_bottom_percent": {"Y 4d": 59, "Sr 4d": 24, "Te 5p": 7, "Cu 3d": 3, "the rest": 7}, "shares_of_the_highest_filled_state_percent": {"Te 5p": 76, "Cu 3d": 22, "Sr 4d": 1, "the rest": 1}, "shares_of_the_lowest_empty_state_percent": {"Y 4d": 58, "Sr 4d": 25, "Te 5p": 5, "Cu 3d": 4, "the rest": 6}}, "structure": {"cell": {"a": 11.339, "b": 4.322, "c": 14.416}, "sites": [["Sr", "4c", 0.229, 0.25, 0.0036], ["Y", "4c", 0.4812, 0.25, 0.2454], ["Cu", "4c", 0.2596, 0.25, 0.721], ["Te", "4c", 0.0825, 0.25, 0.6049], ["Te", "4c", 0.2344, 0.25, 0.3288], ["Te", "4c", 0.4491, 0.25, 0.6132]], "relaxed_in": "r²SCAN+rVV10", "starting_structure": "a calculated one from the Open Quantum Materials Database"}, "ground_state": {"method": "r²SCAN+rVV10", "program": "our DFT code", "energy_above_hull_meV_per_atom": 0, "magnetic_order": "none"}, "notes_on_the_results": {"notes": ["Part of Y 4d lies far down, among the s bands, which pull its lower mark down to −9.4 eV, and can pull its centre too, which comes out at −3.15 eV, so neither is given as a value.", "The remaining notes are on the crystal's structure and ground state.", "The ground state's band edges weren't searched for again with spin–orbit coupling, so its gap with that may be too wide."]}, "run_times": {"this_property": ["Our DFT code, r²SCAN+rVV10 single point with density of states, 2 runs (24 atoms, 63 k-points, 260-point k-mesh for the density of states): 2.2 min each on 16 vCPUs (Intel Xeon).", "Of these, the runs added for the analysis of the shells (methods run: r²SCAN+rVV10) used 35 vCPU-minutes.", "Of these, the runs added for the analysis of the band edges (methods run: r²SCAN+rVV10) used 35 vCPU-minutes.", "A calculation may also rest on runs that weren't added for it."]}}